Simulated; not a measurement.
{"formula": "HfP2O6F2", "space_group": "P-3m1", "property": "Bader charges", "method": {"name": "r²SCAN+rVV10, with Bader's analysis of the density", "program": "our DFT code", "known_error": "In our tests on over 100 crystals, our DFT code's and VASP's mean charges of an element differed by 0.01 e in the median, and by about 0.3 e at most, in perchlorates, where our DFT code's match a calculation with all the electrons."}, "notes": ["A Bader charge is not an oxidation state: in a salt it's usually smaller, and in an alloy it also counts how the atoms share the space.", "Our own script averages the atoms' charges, and gives any maximum of the density on a bond between two like atoms of a non-metal or metalloid to those atoms.", "The values leave out spin–orbit coupling.", "The remaining notes are on the crystal's structure and ground state.", "The gap in r²SCAN+rVV10 is typically 20 to 30% too narrow, by our tests."], "values": {"mean_charges_e": {"Hf": 2.89, "P": 3.94, "O": -1.52, "F": -0.83}, "mean_basin_volumes_Å3": {"Hf": 9.8, "P": 2.7, "O": 16.7, "F": 14.9}}, "structure": {"cell": {"a": 5.431, "c": 5.721}, "sites": [["Hf", "1a", 0, 0, 0], ["P", "2d", "1/3", "2/3", 0.275], ["O", "6i", 0.1788, 0.8212, 0.2051], ["F", "2d", "1/3", "2/3", 0.5456]], "relaxed_in": "r²SCAN+rVV10", "starting_structure": "a calculated one from the Open Quantum Materials Database"}, "ground_state": {"method": "r²SCAN+rVV10", "program": "our DFT code", "energy_above_hull_meV_per_atom": 0, "magnetic_order": "none"}, "run_times": {"this_property": ["Our DFT code, r²SCAN+rVV10 single point with Bader charges (11 atoms, 336 k-points): 21 s on 4 vCPUs (AMD EPYC)."]}}